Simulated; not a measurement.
{"formula": "NdMnSbO", "space_group": "P4/nmm", "property": "orbital make-up of the electronic states", "method": {"name": "r²SCAN, with Löwdin's projections of the states", "program": "our DFT code", "known_error": "In our tests on 61 crystals, our DFT code and VASP agreed within 0.05 eV on a centre and 1 point on a share nine times in ten, but another choice of orbitals often changes a share by 10 to 60% of itself, and typically moves a centre by 0.1 eV, or by 0.3 for an early metal's d and 0.7 for a metal's p."}, "notes": ["Our DFT code projects the states on free atoms' orbitals, made orthogonal by Löwdin's method, and our own script averages over energy, so counts and shares are approximate.", "A shell's centre is the mean energy of the middle 80% of its filled states, over all its element's atoms, and its marks are the means around their 10% and 90% points. Its count includes its share of the bonds, so a formally empty shell has one too.", "What a shell has below the lowest energy that is counted, as in the 2s bands of N, O and F, is left out, so its count can be short.", "Energies are from the valence-band top, and states are counted down to −12 eV, or −17 for Sb 5s. A shell may have gaps between its marks, so its centre is a mean and needn't be a level. Weight in a distant band can pull a mark far out, and the centre too.", "The shares of the highest filled and the lowest empty state are means over any states that are degenerate with them. Those within 0.3 eV can differ, since a flatter band nearby can outweigh that state.", "The rest of the states lies in shells that aren't named, such as most elements' outer s, or in no orbital, as between the atoms. Most metals' empty p shells aren't projected on, so their neighbours' counts and shares take in part of that weight.", "The d shell of Nd is wide enough to take in part of the neighbours' states, so its weight in the filled states can be too high.", "These states are calculated without spin–orbit coupling, which would split Sb 5p.", "The remaining notes are on the crystal's structure and ground state.", "Nd is calculated as trivalent, with its 4f electrons held in the core, so their moment and levels are left out. Its PAW file is pslibrary's, regenerated with an added f projector that was set by agreement with VASP.", "The ground state's values with spin–orbit coupling are our DFT code's without it, plus the changes that VASP finds in r²SCAN, since our DFT code can't add it with our PAW files that hold 4f electrons in the core.", "r²SCAN can choose the wrong magnetic order, or give one to a crystal that really has none."], "caution": "The crystal's structure or ground state is in some doubt; see the notes after the results.", "structure": {"origin_choice": 2, "cell": {"a": 4.184, "c": 9.563}, "sites": [["Nd", "2c", 0.25, 0.25, 0.3837], ["Mn", "2a", 0.75, 0.25, 0], ["Sb", "2c", 0.25, 0.25, 0.8185], ["O", "2b", 0.75, 0.25, 0.5]], "relaxed_in": "r²SCAN", "starting_structure": "a calculated one from the Materials Project"}, "values": {"filled_shells": {"Nd 5d": {"electrons_per_atom": 1.4, "centre_eV": -4.26, "lower_mark_eV": -6.2, "upper_mark_eV": -1.8}, "Mn 3d": {"electrons_per_atom": 5.5, "centre_eV": -3.24, "lower_mark_eV": -4.2, "upper_mark_eV": -1.2}, "Sb 5s": {"electrons_per_atom": 1.7, "centre_eV": -9.48, "lower_mark_eV": -10.2, "upper_mark_eV": -6.1}, "Sb 5p": {"electrons_per_atom": 4.2, "centre_eV": -2.5, "lower_mark_eV": -4.6, "upper_mark_eV": -0.8}, "O 2p": {"electrons_per_atom": 4.8, "centre_eV": -4.19, "lower_mark_eV": -5.0, "upper_mark_eV": -3.1}}, "shares_within_0.3_eV_of_the_valence_band_top_percent": {"Sb 5p": 50, "Mn 3d": 39, "Nd 5d": 5, "O 2p": 2, "the rest": 4}, "shares_within_0.3_eV_of_the_conduction_band_bottom_percent": {"Mn 3d": 61, "Nd 5d": 16, "Sb 5p": 2, "O 2p": 1, "the rest": 19}, "shares_of_the_highest_filled_state_percent": {"Sb 5p": 52, "Mn 3d": 37, "Nd 5d": 4, "O 2p": 3, "the rest": 3}, "shares_of_the_lowest_empty_state_percent": {"Mn 3d": 56, "Nd 5d": 19, "O 2p": 4, "the rest": 21}}, "ground_state": {"method": "r²SCAN", "program": "our DFT code", "energy_above_hull_meV_per_atom": 0, "magnetic_order_without_4f_moments": "antiferromagnetic"}, "notes_on_the_results": {"notes": ["The remaining notes are on the crystal's structure and ground state.", "Without a U, the gap in r²SCAN of a compound with moments on an open d shell can be several times too narrow."]}, "run_times": {"this_property": ["Our DFT code, r²SCAN single point with density of states (8 atoms, 147 k-points, 1,014-point k-mesh for the density of states, spin-polarised): 29 s on 16 vCPUs (AMD EPYC)."]}}